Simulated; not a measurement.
{"formula": "Y2O3", "space_group": "P2_1/m", "property": "refractive index and optical absorption", "method": {"name": "r²SCAN by independent particles, moved to HSE06's gap, without excitons, local fields, phonons or spin–orbit coupling", "program": "dft", "known_error": "In our tests on 54 crystals with direct gaps over 1.2 eV, it missed the refractive index measured below the gap by 3% on average, while Abbe numbers were about a quarter too high, and absorption near the edge was often only half the measured."}, "notes": ["The remaining notes are on the crystal's structure and ground state.", "The gap in r²SCAN is typically 20 to 30% too narrow, by our tests."], "caution": "The crystal's structure or ground state is in some doubt; see the notes after the results.", "values": {"refractive_index_at_long_wavelengths": 1.96, "electronic_permittivity": 3.84, "refractive_index_at_589_nm": 1.99, "refractive_index_at_589_nm_by_polarisation": {"at 22° from a": 1.96, "at 39° from c": 2.0, "along b": 2.01}, "birefringence_at_long_wavelengths": 0.052, "birefringence_at_589_nm": 0.056, "abbe_number": 43, "onset_of_direct_absorption_at_1_per_μm_eV": 5.08, "onset_above_band_gap_eV": 0.73, "onset_of_direct_absorption_at_10_per_μm_eV": 5.75, "direct_absorption_at_589_nm_per_μm": 0, "efficiency_of_an_ideal_solar_cell_0.5_μm_thick_by_direct_absorption_percent": 0.0}, "measured": ["Measured on Y2O3 (Ia-3): electronic permittivity 3.64.", "Measured on Y2O3 (Ia-3): refractive index 1.915 (at 589 nm, 6-coordinate polymorph).", "Measured on Y2O3 (bixbyite, Ia-3): refractive index 1.91 (at 589 nm).", "Measured on Y2O3 (Ia-3): refractive index 1.89 (polycrystal, at 1060 nm).", "Measured on Y2O3 (Ia-3): refractive index 1.92 (mean index).", "Measured on Y2O3 (Ia-3): refractive index 1.92 (at 589 nm).", "Measured on Y2O3 (Ia-3): refractive index 1.87 (at 5000 nm)."], "structure": {"cell": {"a": 9.1, "b": 3.384, "c": 9.279, "beta": 106.45}, "sites": [["Y", "2e", 0.0488, 0.25, 0.1845], ["Y", "2e", 0.1666, 0.25, 0.5859], ["Y", "2e", 0.4385, 0.25, 0.3283], ["Y", "2e", 0.6809, 0.25, 0.0134], ["O", "2e", 0.1063, 0.25, 0.9535], ["O", "2e", 0.4065, 0.25, 0.5671], ["O", "2e", 0.4634, 0.25, 0.1004], ["O", "2e", 0.7372, 0.25, 0.7796], ["O", "2e", 0.8087, 0.25, 0.2566], ["O", "2e", 0.9216, 0.25, 0.597]], "relaxed_in": "r²SCAN", "starting_structure": "a calculated one from the Materials Project"}, "ground_state": {"method": "r²SCAN", "program": "dft", "energy_above_hull_meV_per_atom": 78, "magnetic_order": "none"}, "notes_on_the_results": {"notes": ["Every transition is moved up by 1.00 eV, which makes the least direct gap 4.34 eV, as in HSE06. That is also its band gap.", "The transition across r²SCAN's least direct gap, at Γ, is forbidden or nearly so: its Kane energy 2|p|²/m is under 0.01 eV. The first transition at that point whose mean Kane energy is 1 eV or more lies 1.26 eV higher.", "Direct absorption that is under 1 per μm, but can still matter in a thick piece, begins at the least direct gap of 4.34 eV.", "Some polarisation reaches 1 per μm at 4.82 eV, and at 5.27 eV all of them do, a spread of 0.44 eV. The first polarisation lies at 32° from c and the last along b, 90° apart.", "Up to 11 eV, the mean ε₂, smoothed by 0.1 eV, has a peak of 6.9 at 9.6 eV.", "The onsets share the error of HSE06's gap. In our tests on crystals other than halides to which it gave 4 to 6 eV, HSE06 missed 14 measured band gaps by 0.4 eV on average, nearly always too narrow, and 28 edges of absorption by as much, either way.", "The remaining notes are on the crystal's structure and ground state.", "The crystal lies 78 meV per atom above another structure of this formula, a measured one (COD 1513300) in space group Ia-3."]}, "run_times": {"this_property": ["HSE06 single point with band energies (20 atoms, 24 k-points, bands at 4 k-points): 25 s on 16 vCPUs (Intel Xeon).", "r²SCAN single point with independent-particle optics (20 atoms, 60 k-points, 30-point k-mesh for the optics, 180 bands, k·p interpolation between the k-points): 92 s on 4 vCPUs (Intel Xeon).", "r²SCAN single point with independent-particle optics (20 atoms, 60 k-points, 1 k-point for the optics, 72 empty bands): 37 s on 4 vCPUs (Intel Xeon).", "Together these used 15 vCPU-minutes."]}}